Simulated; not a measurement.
{"formula": "Ba2AlTe4", "space_group": "P2_1/m", "property": "orbital make-up of the electronic states", "method": {"name": "r²SCAN+rVV10, with Löwdin's projections of the states", "program": "our DFT code", "known_error": "In our tests on 61 crystals, our DFT code and VASP agreed within 0.05 eV on a centre and 1 point on a share nine times in ten, but another choice of orbitals often changes a share by 10 to 60% of itself, and typically moves a centre by 0.1 eV, or by 0.3 for an early metal's d and 0.7 for a metal's p."}, "notes": ["Our DFT code projects the states on free atoms' orbitals, made orthogonal by Löwdin's method, and our own script averages over energy, so counts and shares are approximate.", "A shell's centre is the mean energy of the middle 80% of its filled states, over all its element's atoms, and its marks are the means around their 10% and 90% points. Its count includes its share of the bonds, so a formally empty shell has one too.", "Energies are from the Fermi level, and states are counted down to −17 eV. A shell may have gaps between its marks, so its centre is a mean and needn't be a level. Weight in a distant band can pull a mark far out, and the centre too.", "Densities of states are of both spins, and are converged to about 5%, except beside narrow peaks and in dips. Those at the Fermi level are averaged over about 0.1 eV, so beside a steep edge they take in its tail.", "The rest of the states lies in shells that aren't named, such as most elements' outer s, or in no orbital, as between the atoms. Most metals' empty p shells aren't projected on, so their neighbours' counts and shares take in part of that weight.", "The empty d shell of Ba is projected on for the shares, and not for the counts.", "The d shell of Ba is wide enough to take in part of the neighbours' states, so its weight at the Fermi level can be too high.", "These states are calculated without spin–orbit coupling, which would split Ba 5p and Te 5p."], "values": {"filled_shells": {"Ba 5p": {"electrons_per_atom": 6.0, "centre_eV": -13.52, "lower_mark_eV": -13.8, "upper_mark_eV": -12.8}, "Al 3p": {"electrons_per_atom": 2.0, "centre_eV": null, "lower_mark_eV": null, "upper_mark_eV": -2.3}, "Te 5s": {"electrons_per_atom": 1.8, "centre_eV": -10.8, "lower_mark_eV": -12.0, "upper_mark_eV": -8.2}, "Te 5p": {"electrons_per_atom": 4.9, "centre_eV": -2.24, "lower_mark_eV": -4.3, "upper_mark_eV": -1.0}}, "states_at_the_fermi_level_per_eV_per_atom": 0.07, "mean_states_per_eV_per_atom_in_ranges_from_the_fermi_level": {"−1.5 to 0 eV": 0.55, "−0.3 to 0 eV": 0.07, "0 to 0.3 eV": 0.07, "0 to 1.5 eV": 0.095}, "shares_at_the_fermi_level_percent": {"Te 5p": 83, "Ba 5d": 5, "Te 5s": 4, "Al 3p": 3, "the rest": 5}, "states_at_the_fermi_level_per_eV_per_atom_of_its_element": {"Ba 5d": 0.013, "Al 3p": 0.014, "Te 5s": 0.005, "Te 5p": 0.1}}, "structure": {"cell": {"a": 8.034, "b": 6.759, "c": 9.853, "beta": 107.74}, "sites": [["Ba", "2e", 0.219, 0.25, 0.4274], ["Ba", "2e", 0.2627, 0.25, 0.9439], ["Al", "2e", 0.7522, 0.25, 0.8092], ["Te", "2e", 0.8994, 0.25, 0.0804], ["Te", "2e", 0.9233, 0.25, 0.6253], ["Te", "4f", 0.4914, 0.5085, 0.7346]], "relaxed_in": "r²SCAN+rVV10", "starting_structure": "a calculated one from the Alexandria database"}, "ground_state": {"method": "r²SCAN+rVV10", "program": "our DFT code", "energy_above_hull_meV_per_atom": 17, "magnetic_order": "none"}, "notes_on_the_results": {"notes": ["Part of Al 3p lies far down, among the s bands, which pull its lower mark down to −11.3 eV, and can pull its centre too, which comes out at −5.38 eV, so neither is given as a value.", "Within 1.5 eV of the Fermi level the density of states, per eV and atom and averaged over about 0.1 eV, is highest (1.31) at the lower end of that range. Within 1.5 eV of the Fermi level it is lowest (0.053) at the upper end of that range."]}, "run_times": {"this_property": ["Our DFT code, r²SCAN+rVV10 single point with density of states, 2 runs (14 atoms, 120 k-points, 630-point k-mesh for the density of states): 82 s to 2.0 min each on 16 vCPUs (AMD EPYC).", "Of these, the runs added for the analysis of the shells (methods run: r²SCAN+rVV10) used 22 vCPU-minutes.", "Of these, the runs added for the analysis of the Fermi level (methods run: r²SCAN+rVV10) used 31 vCPU-minutes.", "A calculation may also rest on runs that weren't added for it."]}}